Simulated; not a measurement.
{"formula": "TaV6Ru5", "space_group": "Immm", "property": "magnetic ordering temperature, exchange couplings and magnons", "method": {"name": "r²SCAN linear response, with a classical Monte Carlo", "program": "The DFT code and UppASD 6.0.2"}, "notes": ["The spins are turned slightly, with all the electrons free to relax, and the energy is mapped on E = −Σ J e·e over pairs of unit vectors, so a positive J favours parallel spins.", "The Curie–Weiss temperature is much rougher than an ordering temperature, and can have the wrong sign where couplings compete.", "A coupling's neighbours are the number of such pairs that an atom of its first site has, on average.", "An element's sites are numbered as they come in the structure.", "The values leave out spin–orbit coupling."], "caution": "Some of these results are doubtful; see the notes after them.", "structure": {"cell": {"a": 4.25, "b": 6.029, "c": 12.805}, "sites": [["Ta", "2a", 0, 0, 0], ["V", "4h", 0, 0.2481, 0.5], ["V", "8l", 0, 0.2499, 0.167], ["Ru", "2d", 0.5, 0, 0.5], ["Ru", "4i", 0, 0, 0.3347], ["Ru", "4j", 0.5, 0, 0.1705]], "relaxed_in": "r²SCAN", "starting_structure": "a calculated one from the Alexandria database"}, "values": {"curie_temperature_K": 109, "mean_field_temperature_K": 122, "curie_weiss_temperature_K": 121, "model_keeps_the_order": true, "magnon_bandwidth_meV": 314, "spin_wave_stiffness_meV_Å2": 1280, "exchange_stiffness_pJ_per_m": 6.2, "mean_spins_with_what_they_induce_μB": {"V1": 0.22, "V2": 0.39}, "chief_couplings": [{"pair": "V1–V1", "distance_Å": 2.99, "neighbours": 1, "J_meV": 1.54}, {"pair": "V1–V1", "distance_Å": 3.04, "neighbours": 1, "J_meV": 0.39}, {"pair": "V1–V1", "distance_Å": 5.22, "neighbours": 2, "J_meV": -1.07}, {"pair": "V2–V2", "distance_Å": 3.01, "neighbours": 3, "J_meV": 4.17}, {"pair": "V2–V2", "distance_Å": 3.01, "neighbours": 1, "J_meV": 2.14}, {"pair": "V2–V2", "distance_Å": 4.25, "neighbours": 6, "J_meV": -0.74}, {"pair": "V2–V2", "distance_Å": 5.21, "neighbours": 2, "J_meV": 1.61}, {"pair": "V2–V2", "distance_Å": 5.21, "neighbours": 2, "J_meV": 1.19}, {"pair": "V2–V2", "distance_Å": 7.38, "neighbours": 16, "J_meV": 0.41}, {"pair": "V2–V2", "distance_Å": 7.38, "neighbours": 2, "J_meV": 0.18}, {"pair": "V1–V2", "distance_Å": 3.01, "neighbours": 4, "J_meV": 1.18}, {"pair": "V1–V2", "distance_Å": 4.26, "neighbours": 4, "J_meV": -0.44}, {"pair": "V1–V2", "distance_Å": 4.26, "neighbours": 2, "J_meV": -0.22}, {"pair": "V1–V2", "distance_Å": 4.26, "neighbours": 4, "J_meV": 0.1}]}, "ground_state": {"method": "r²SCAN", "program": "dft", "energy_above_hull_meV_per_atom": 81, "magnetic_order": "ferromagnetic"}, "notes_on_the_results": {"notes": ["In this calculation it is a metal. The moments on Ta (0.12 μB), Ru1 (0.12 μB) and Ru3 (0.12 μB) count as induced, and not as spins. Induced moments are by Hirshfeld's partitioning.", "All of one atom's couplings add up to: V1 +15.2, V2 +34.9 meV. The model fades them out between 12 and 24 Å, and each sum is of the faded ones, though the chief couplings are given whole. Couplings that aren't listed change these sums markedly.", "In the model this order is stable against every small turn, so no spiral, canting or other order lies lower.", "Moments this small change their size as they turn, which the model leaves out, so the temperatures may be wrong by a factor of two or more.", "The magnons are from linear spin-wave theory without anisotropy. Their stiffness is the geometric mean of three principal values that run from 1100 to 1600 meV Å². The higher magnons would be broadened by the electrons' spin flips. The model holds these small moments at a fixed size, so its magnons may be far off.", "The response is on a k-mesh of 576 points, with a smearing of 0.1 eV.", "A metal's distant couplings converge slowly. In our test on 142 metals of up to 16 atoms, by the force theorem, a k-mesh 1.5 times as fine, with the couplings faded out by 36 Å, changed the mean-field temperature by a median 1%. It changed those stiffnesses and magnon speeds that we would give as values by a median 3%, and one in ten by over 14%, and it reversed the order's stability against small turns in 9 of the metals.", "The remaining notes are on the crystal's structure and ground state.", "DFT often gives a metal weak moments that the real one lacks, so this one's may not be real."]}, "run_times": {"this_property": ["r²SCAN single point (12 atoms, 120 k-points, spin-polarised, light settings): 23 s on 4 vCPUs (Intel Xeon).", "r²SCAN single point with exchange couplings (12 atoms, 576 k-points, spin-polarised): 20 min on 16 vCPUs (Intel Xeon).", "UppASD, classical Heisenberg Monte Carlo temperature scan with the model's ground state and spin waves (6 spins and 6,306 couplings per cell, supercells of some thousands of spins): 6.6 min on 4 vCPUs (AMD EPYC).", "Together these used 5.9 vCPU-hours."]}}